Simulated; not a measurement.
{"formula": "MgTiO3", "space_group": "R-3", "property": "a structure, formation energy and energy above competing phases from up to four learned potentials", "method": {"name": "a look by learned potentials, starting from the crystal as relaxed in r²SCAN", "program": "UPET 0.3.1; MACE 0.3.16; ASE 3.30", "run_in": "the learned potential PET-MAD", "as_run": ["Learned potentials relaxed the crystal again, with its symmetry kept, so the structure and all values here come from their relaxations and not from DFT's. They give no moments and no gap. This is PET-MAD's structure."], "in_general": "Up to four learned potentials, and not DFT, relax the crystal, its elements and its likeliest competing phases: PET-MAD 1.6 and PET-OMATPES, which learned r²SCAN, and PET-OMat and MACE-MPA-0, which learned PBE. The first that suits it gives the values. None has dispersion or tells magnetic orders apart. For nine in ten dense, nonmagnetic crystals, volume was within 1% of r²SCAN's, and energy above competing phases within 25 meV per atom. ASE relaxes each structure, and our own scripts compare their energies. A gas is taken as a solid, with a fixed correction to r²SCAN's gas in the potentials that learned that functional."}, "notes": ["potential | learned from | space group | volume (Å³ per atom) | formation energy (eV per atom) | height above the lowest mixture (meV per atom)", "Fixed settings of the potentials' relaxations of a crystal and its competing phases, unless a run says otherwise: BFGS moves the atoms and the cell together, in steps of up to 0.15 Å, until the forces are under 0.003 eV/Å or ten energies in a row lie within 0.04 meV per atom. It stops after 300 steps, or fewer in a cell of over 20 atoms, and has then settled only if its energy moved by under 2 meV per atom in the last fifth of those steps."], "structure": {"cell": {"a": 5.054, "c": 13.879}, "sites": [["Mg", "6c", 0, 0, 0.1454], ["Ti", "6c", 0, 0, 0.356], ["O", "18f", 0.0177, 0.3717, 0.92]], "relaxed_in": "r²SCAN", "starting_structure": "a measured one from the Crystallography Open Database"}, "values": {"volume_in_a_learned_potential_at_its_own_relaxed_structure_in_Å³_per_atom": 10.22, "formation_energy_in_a_learned_potential_at_its_own_relaxed_structures_in_eV_per_atom": -3.259, "energy_above_competing_phases_in_a_learned_potential_at_its_own_relaxed_structures_in_meV_per_atom": -26}, "notes_on_the_results": {"notes": ["Learned potentials relaxed the crystal again, with its symmetry kept, so the structure and all values here come from their relaxations and not from DFT's. They give no moments and no gap. This is PET-MAD's structure.", "Relaxed MgTiO₃: space group R-3, 10 atoms in the primitive cell, 10.22 Å³ per atom, 3.90 g/cm³", "{\"group\": \"R-3\", \"cell\": {\"a\": 5.05, \"c\": 13.88}, \"sites\": [[\"Mg\", \"6c\", 0, 0, 0.1457], [\"Ti\", \"6c\", 0, 0, 0.356], [\"O\", \"18f\", 0.0181, 0.3718, 0.92]]}", "Neighbours: Mg has 6 O (3 at 2.05 and 3 at 2.15 Å) [MgO₆ octahedron, angles 77 to 102°]. Ti has 6 O (3 at 1.86 and 3 at 2.10 Å) [TiO₆ octahedron, uneven bonds, angles 79 to 103°]. O has 2 Ti at 1.86 and 2.10 Å and 2 Mg at 2.05 and 2.15 Å. The shortest Mg–Ti distance is 2.92 Å, Mg–Mg 2.97 Å and Ti–Ti 2.98 Å.", "PET-MAD | r²SCAN | R-3 | 10.22 | −3.259 | −26", "PET-OMATPES | r²SCAN | R-3 | 10.24 | −3.218 | −23", "PET-OMat | PBE | R-3 | 10.55 | −2.949 | −12", "MACE-MPA-0 | PBE | R-3 | 10.64 | −2.903 | −14", "Each potential's energies are on its own scale. It relaxed the elements too, and the listed phases that were likeliest to compete: 10 compounds of other formulas. In PET-MAD the energy above these competing phases is −26 meV per atom, which is the height above the mixture.", "In PET-MAD, PET-OMat and MACE-MPA-0, the lowest mixture is 53% MgTi₂O₅ (from the Materials Project, space group P2_1) and 47% Mg₂TiO₄ (from the Materials Project, space group P4_122), by atoms. In PET-OMATPES, it is 53% MgTi₂O₅ (from the Materials Project, space group Cmcm) and 47% Mg₂TiO₄ (from the Materials Project, space group P4_122), by atoms.", "Relaxing the crystal took 8 steps in PET-MAD, 11 steps in PET-OMATPES (from PET-MAD's result), 11 steps in PET-OMat and 12 steps in MACE-MPA-0."]}, "run_times": {"this_calculation": ["The learned potentials MACE-MPA-0, PET-MAD, PET-OMat and PET-OMATPES, relaxation in each, 16 runs: from 18 s (15 atoms) to 56 s (56 atoms) on 4 vCPUs (AMD EPYC), summing to 8.1 min."]}}